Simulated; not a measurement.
{"formula": "CdGeAs2", "space_group": "I-42d", "property": "electronic permittivity and Born charges", "method": {"name": "HSE06 perturbation theory, with the ions held, on the structure from r²SCAN+rVV10", "program": "dft", "known_error": "In our tests of HSE06 on 19 crystals without moments, the electronic permittivity was typically 2% from the measured one, and at worst 35% too low."}, "notes": ["The structure's stability wasn't tested in HSE06."], "caution": "Some of these results are doubtful; see the notes after them.", "values": {"electronic_permittivity": null, "refractive_index": null, "principal_refractive_indices": null, "birefringence": null, "reflectance_below_the_gap": null, "electronic_polarisability_Å3_per_formula_unit": null, "electronic_permittivity_tensor": null, "born_charges_e": null}, "structure": {"cell": {"a": 5.956, "c": 11.243}, "sites": [["Cd", "4a", 0, 0, 0], ["Ge", "4b", 0, 0, 0.5], ["As", "8d", 0.2784, 0.25, 0.125]], "relaxed_in": "r²SCAN+rVV10", "starting_structure": "a calculated one from the Materials Project"}, "measured": ["The measured refractive index is 3.59, for light of 11 μm polarised along c, by refraction through a prism (quoted by Durvasula and Murarka, GACIAC HB-84-01, 1984).", "The measured refractive index is 3.503, for light of 11 μm polarised in the basal plane, by refraction through a prism (quoted by Durvasula and Murarka, GACIAC HB-84-01, 1984).", "An index that is measured with visible or near-infrared light lies above its long-wavelength limit, and the more so the nearer the light is to the gap."], "ground_state": {"method": "r²SCAN+rVV10", "program": "dft", "energy_above_hull_meV_per_atom": 0, "magnetic_order": "none"}, "notes_on_the_results": {"notes": ["The numbers that follow are only as calculated, and are too unsure to count as results. The response to a field didn't converge with the k-points of our usual mesh, and no finer one was run.", "Electronic permittivity ε∞, with the ions held: 11.19 in the plane of a and b and 11.90 along c, with a mean of 11.43. Well below the gap and above the vibrations, the mean gives a refractive index of 3.380, and the birefringence is 0.105, with the higher index for a field along c.", "Born charges in e, as means over directions: Cd +2.19 (principal values +1.92, +2.33 and +2.33), Ge +1.93, As −2.06.", "Where the gap without exact exchange is narrow or closed, as it is here, HSE06's electronic permittivity can be far off.", "The remaining notes are on the crystal's structure and ground state.", "In r²SCAN+rVV10, a gap as narrow as this crystal's is often half the real one, or less."]}, "run_times": {"this_property": ["HSE06 single point (8 atoms, 36 k-points): 44 s on 16 vCPUs (AMD EPYC).", "HSE06 DFPT permittivity and Born charges with their ground state (8 atoms, 36 k-points): 11 min on 16 vCPUs (AMD EPYC).", "Together these used 3.1 vCPU-hours."]}}